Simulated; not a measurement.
{"guest": "Mg", "face": "ScSi(010)", "about": "Mg in place of Si, from the face inwards. That bears on whether it gathers at the face of a growing film of ScSi, or is buried in it. The face was cut from the crystal with a = 3.98, b = 9.87, c = 3.66 Å, with Sc outermost.", "method": "Plane-wave PAW DFT in VASP 6.6.1, with its usual datasets at 450 eV. rev-vdW-DF2 made the structures, from the proposals of the learned potential PET-MAD. RPBE, BEEF-vdW and r²SCAN+rVV10 are single points on those, with all lengths scaled to each one's own lattice. The face is an ideal one, in a small cell with no other defect, and energies are electronic unless they say otherwise. The slab is Sc24Si24, 12.5 Å thick with its lowest 16 atoms held, in a cell of 0.58 nm² by 26.1 Å. Its k-mesh is 3×3 for structures and 4×4 shifted for energies, which are extrapolated from a Gaussian smearing of 0.2 eV, and have a dipole correction. The slab's runs have no spin, and each state was tested for a magnet from one start in rev-vdW-DF2. Against rev-vdW-DF2's, lengths are +1.2% in RPBE, +0.1% in BEEF-vdW, +0.2% in r²SCAN+rVV10. The guest is counted from solid Mg, and the atom that it replaces from solid Si, which needn't be in equilibrium with this compound.", "search": "One Si atom was replaced in each of 3 of its planes. At each site, PET-MAD relaxed 32 starts up to 1.5 Å off the site, and DFT the lowest one or two that stayed within 2.4 Å of it and left the other atoms on theirs. Any structure in which whole planes of the film had slid was set aside, even if lower, since these values are for the unfaulted film. The guest may be lower between the atoms, on top of the face, or where a neighbour has filled the site, none of which is sought here, and nor is any barrier.", "known_errors": ["Our check against measurements, mostly quoted ones, had only lone atoms in pure metals, with no halogen and only two on a lattice site. It added the interstitials' zero-point energies. For the deepest H's energy against the enthalpy of solution in the bulk, in 14 cases (H), rev-vdW-DF2 was off by a mean 0.11 eV (24% of their mean size), and by 21% in the changes between them, which met our mark. The first figure is 42% in RPBE, 52% in BEEF-vdW and 23% in r²SCAN+rVV10. For the face's state against the deepest, beside the enthalpy of segregation, in 15 cases (C, S, Si and H), rev-vdW-DF2 was off by a mean 0.29 eV (23% of their mean size), and by 56% in the changes between them, which missed our mark. The first figure is 25% in RPBE, 25% in BEEF-vdW and 30% in r²SCAN+rVV10. Those on a lattice site were off by 0.70 eV (50%) and 0.75 eV (79%), against measurements that we had marked beforehand as weak.", "In random samples, the differences between a case's states and tops moved by a mean 0.01 eV (1% of their mean size) and at most 0.10 eV, in 174 cases, with two more k-points each way in rev-vdW-DF2. Lone atoms' formation energies then moved by a mean 0.01 eV (1% of their mean size) and at most 0.14 eV, in 171 cases. The Bader charges' grid wasn't tested.", "Our DFT code, a second code with its own datasets, differed on the energies between states and tops by a mean 0.02 eV (1% of their mean size) and at most 0.14 eV, in 122 cases, and in r²SCAN+rVV10 by a mean 0.02 eV (1% of their mean size) and at most 0.15 eV, in 122 cases. It didn't repeat the formation energies.", "On lattice sites, a larger slab moved those differences in rev-vdW-DF2 by a mean 0.11 eV (13% of their mean size) and at most 0.53 eV, in 18 cases, and the formation energies by a mean 0.09 eV (5% of their mean size) and at most 0.59 eV, in 20 cases.", "Between the atoms, a larger slab moved those differences in rev-vdW-DF2 by a mean 0.08 eV (4% of their mean size) and at most 0.37 eV, in 9 cases, and the formation energies by a mean 0.05 eV (4% of their mean size) and at most 0.20 eV, in 9 cases.", "With three times the starts, on the same potential, 1 of 119 states and 1 of 15 tops were new or over 0.05 eV lower."], "sites": [{"site_under_the_outermost_atoms_Å": 0.4, "the_guest_lies": "in the site", "formation_energy_eV": {"rev-vdW-DF2": 1.78, "RPBE": 1.72, "BEEF-vdW": 1.81, "r²SCAN+rVV10": 1.83, "range": "0.11 eV, 6% of their mean size", "signs": "agree"}, "energy_over_that_at_5.4_Å_eV": {"rev-vdW-DF2": -0.64, "RPBE": -0.57, "BEEF-vdW": -0.59, "r²SCAN+rVV10": -0.65, "range": "0.08 eV, 13% of their mean size", "signs": "agree"}, "in_rev-vdW-DF2": {"move_off_the_site_Å": 0.49, "height_over_the_clean_face's_outermost_atoms_Å": 0.09, "nearest_neighbours_Å": {"Si": [2.73, 2.73], "Sc": [2.83, 2.83, 2.83, 2.83]}, "bader_charge_e": 0.38, "largest_move_of_a_film_atom_Å": 0.14, "it_and_its_neighbours_Å": "Mg 0.00 0.00 0.09; Si 0.00 1.77 -1.99; Si 0.00 -1.77 -1.99; Sc 2.09 1.91 0.01; Sc 2.09 -1.91 0.01; Sc -2.09 -1.91 0.01; Sc -2.09 1.91 0.01"}}, {"site_under_the_outermost_atoms_Å": 2.1, "the_guest_lies": "in the site", "formation_energy_eV": {"rev-vdW-DF2": 2.23, "RPBE": 2.11, "BEEF-vdW": 2.19, "r²SCAN+rVV10": 2.27, "range": "0.16 eV, 7% of their mean size", "signs": "agree"}, "energy_over_that_at_5.4_Å_eV": {"rev-vdW-DF2": -0.2, "RPBE": -0.18, "BEEF-vdW": -0.2, "r²SCAN+rVV10": -0.21, "range": "0.03 eV, 15% of their mean size", "signs": "agree"}, "in_rev-vdW-DF2": {"move_off_the_site_Å": 0.01, "height_over_the_clean_face's_outermost_atoms_Å": -2.08, "nearest_neighbours_Å": {"Si": [2.61, 2.61], "Sc": [2.85, 2.87, 2.87, 2.87, 2.87, 2.96, 2.96]}, "bader_charge_e": 0.31, "largest_move_of_a_film_atom_Å": 0.15, "it_and_its_neighbours_Å": "Mg 0.00 0.00 -2.08; Si 0.00 -1.85 -0.25; Si 0.00 1.85 -0.25; Sc 0.00 0.00 -4.93; Sc -2.08 -1.91 -2.61; Sc 2.08 -1.91 -2.61; Sc -2.08 1.91 -2.61; Sc 2.08 1.91 -2.61; Sc 2.01 0.00 0.08; Sc -2.01 0.00 0.08"}}, {"site_under_the_outermost_atoms_Å": 5.4, "the_guest_lies": "in the site", "formation_energy_eV": {"rev-vdW-DF2": 2.42, "RPBE": 2.29, "BEEF-vdW": 2.39, "r²SCAN+rVV10": 2.48, "range": "0.19 eV, 8% of their mean size", "signs": "agree"}, "in_rev-vdW-DF2": {"move_off_the_site_Å": 0.16, "height_over_the_clean_face's_outermost_atoms_Å": -5.23, "nearest_neighbours_Å": {"Si": [2.56, 2.56], "Sc": [2.82, 2.85, 2.85, 2.85, 2.85, 3.08, 3.08]}, "bader_charge_e": 0.39, "largest_move_of_a_film_atom_Å": 0.22, "it_and_its_neighbours_Å": "Mg 0.00 0.00 -5.23; Si 0.00 -1.83 -7.01; Si 0.00 1.83 -7.01; Sc 0.00 0.00 -2.41; Sc 2.07 -1.91 -4.77; Sc -2.07 1.91 -4.77; Sc -2.07 -1.91 -4.77; Sc 2.07 1.91 -4.77; Sc -2.00 0.00 -7.56; Sc 2.00 0.00 -7.56"}}], "run_times": ["rev-vdW-DF2 single points on a crystal at several volumes in VASP, 3 runs (2 to 4 atoms): 395 to 665 s each on 16 vCPUs (AMD EPYC).", "RPBE single points on a crystal at several volumes in VASP, 3 runs (2 to 4 atoms): 23 to 237 s each on 16 vCPUs (AMD EPYC).", "BEEF-vdW single points on a crystal at several volumes in VASP, 3 runs (2 to 4 atoms): 395 to 801 s each on 16 vCPUs (AMD EPYC, Intel Xeon).", "r²SCAN+rVV10 single points on a crystal at several volumes in VASP, 3 runs (2 to 4 atoms): 168 to 716 s each on 16 vCPUs (AMD EPYC, Intel Xeon).", "a search with the learned potential PET-MAD, 4 runs (48 atoms): 35 to 50 s each on 16 vCPUs (AMD EPYC).", "rev-vdW-DF2 relaxation of a slab in VASP, with the learned potential PET-MAD choosing the steps, 5 runs (48 atoms): 479 to 656 s each on 16 vCPUs (AMD EPYC, Intel Xeon).", "rev-vdW-DF2 single point on a slab in VASP, with Bader's charges by critic2, 4 runs (48 atoms): 404 to 480 s each on 16 vCPUs (AMD EPYC, Intel Xeon).", "RPBE, BEEF-vdW and r²SCAN+rVV10 single points on a slab in VASP, 4 runs (48 atoms): 854 to 1,935 s each on 16 vCPUs (AMD EPYC).", "rev-vdW-DF2 test for spin in VASP, 4 runs (48 atoms): 962 to 4,890 s each on 16 vCPUs (AMD EPYC, Intel Xeon)."]}